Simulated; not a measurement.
{"formula": "Er2Ru3Ge5", "space_group": "Ibam", "property": "surface energy and work function", "of": {"face": "(1 1 0)", "terminations": ["Ge, with 2 Ru at 0.68 Å beneath it as cut", "Er, with 2 Ge at 0.60 Å beneath it as cut"]}, "method": {"name": "r²SCAN on a slab", "program": "our DFT code", "known_error": "In our r²SCAN tests, work functions were 0.2 eV too low on average and up to 0.7 (37 faces of 16 crystals), and five elements' mean surface energies within 21% of measurement; compounds' are untested."}, "notes": ["The surface stress is rough: in our test on one face of a metal, it went from 0.8 to 1.9 N/m with the mesh and the thickness.", "The cut breaks 17.8 Er–Ge (2.97 to 3.42 Å), 11.1 Ru–Ge (2.39 to 2.57 Å), 4.4 Er–Ru (3.15 Å) and 4.4 Ge–Ge (2.68 Å) bonds per nm², for the two new faces together.", "The slab's two sides differ, so its energy and stress are their means, and any pair of numbers is in the order of the terminations.", "The slab is bare and stoichiometric. A learned potential (PET-OMat) chose its cut and starting positions, from which r²SCAN relaxed it, with its middle held. A reconstruction may have been missed, and no other thickness was tried.", "The remaining notes are on the crystal's structure and ground state.", "Er is calculated as trivalent, with its 4f electrons held in the core, so their moment and levels are left out. Its PAW file is pslibrary's, regenerated with an added f projector that was set by agreement with VASP."], "caution": "The crystal's structure or ground state is in some doubt; see the notes after the results.", "values": {"mean_surface_energy_J_per_m2": 1.67, "work_function_eV": [4.62, 3.86], "mean_tensile_surface_stress_averaged_over_directions_N_per_m": 2.4, "outer_atoms_move_out_from_slab_middle_A": [{"Ge": 0.16}, {"Er": -0.31}]}, "structure": {"cell": {"a": 9.764, "b": 12.407, "c": 5.707}, "sites": [["Er", "8j", 0.2308, 0.3596, 0], ["Ru", "4a", 0, 0, 0.25], ["Ru", "8j", 0.0915, 0.6478, 0], ["Ge", "4b", 0.5, 0, 0.25], ["Ge", "8g", 0, 0.2068, 0.25], ["Ge", "8j", 0.1758, 0.0877, 0]], "relaxed_in": "r²SCAN", "starting_structure": "a calculated one from the Materials Project", "slab": {"atoms": 40, "thickness_A": 15.3, "surface_cell": {"a": 5.71, "b": 8.39, "gamma": 70.1}}}, "ground_state": {"method": "r²SCAN", "program": "our DFT code", "energy_above_hull_meV_per_atom": 0, "magnetic_order_without_4f_moments": "none"}, "notes_on_the_results": {"notes": ["Another cut of this face gives 1.66 J/m², as the mean of its two sides.", "The remaining notes are on the crystal's structure and ground state.", "Learned potentials relaxed some other structures of this formula and put them higher, and DFT didn't calculate them, so one may still be lower."]}, "run_times": {"this_property": ["The learned potential PET-OMat, first guess at the structure, which DFT may not use (20 atoms): 10 s on 4 vCPUs (Intel Xeon).", "The learned potential PET-OMat, screening and relaxations of candidate slabs, 3 runs (at most 112 atoms): from 1.9 min (1 face) to 3.2 min (13 faces) on 16 vCPUs, summing to 7.5 min.", "Our DFT code, r²SCAN relaxation in a fixed cell, 4 runs (cell with vacuum): from 88 s (40 atoms, 49 k-points, 7 steps) to 10 min (80 atoms, 20 k-points, 9 steps) on 16 vCPUs, summing to 17 min.", "Our DFT code, r²SCAN single point, 8 runs: from 38 s (20 atoms, 686 k-points) to 6.8 min (80 atoms, 35 k-points, cell with vacuum) on 16 vCPUs, summing to 21 min.", "Together these used 12 vCPU-hours.", "These runs were for 4 cuts of its faces together."]}}